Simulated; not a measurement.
{"title": "F• breaking the last Si–Si back bond of (*Si)SiF₃, on Si(110), with one F on each top Si atom (after 2 F₂)", "sort": "a radical's attack on the last back bond", "process": "chemical etching, by neutral molecules or atoms in a vacuum, with no ions, light or solvent", "equation": "(*Si)SiF₃ + F(g) → *Si• + SiF₄(g)", "notation": "A star marks an atom that is bound to the rest of the solid, a dot a dangling bond, and (g) one molecule or atom in the gas.", "surface": "Si(110), with one F on each top Si atom. It was made from the H-ended face, with F in place of each H. The surface had already been through (*Si)(*SiF)₂SiF + F₂(g) → (*Si)(*SiF)SiF₂ + *SiF₂. Then came (*Si)(*SiF)SiF₂ + F₂(g) → (*Si)SiF₃ + *SiF₂. Each earlier step gave the lowest such product that a search found, whatever its barrier.", "molecules": ["F, fluorine atom"], "series": [{"series": "A radical breaks one of a surface atom's bonds (the surface: Si(110), with one F on each top Si atom; the site: 1; the bond: to *Si (a back bond); the atom's end groups: F₃; the atom's bonds to the solid: 1; the atom that the radical attacks: the reacting one; the earlier steps: 2 × F₂)", "what_changes": "the etchant", "here": "F"}, {"series": "A radical breaks one of a surface atom's bonds (the etchant: F; the atom's end groups: F₃; the atom's bonds to the solid: 1; the atom that the radical attacks: the reacting one; the earlier steps: 2 × F₂; the kind of bond: one to the solid)", "what_changes": "the surface and its site", "here": "Si(110), with one F on each top Si atom; site 1; (*Si)SiF₃; bond to *Si (a back bond)"}, {"series": "A radical breaks one of a surface atom's bonds (the etchant: F; the surface: Si(110), with one F on each top Si atom; the site: 1; the atom's end groups at first: F; the atom that the radical attacks: the reacting one; the kind of bond: one to the solid; the earlier steps' gas: F₂)", "what_changes": "the number of earlier steps on that atom, and where an atom has unlike bonds the one that breaks", "here": "2, (*Si)SiF₃, bond to *Si (a back bond)"}], "method": {"slab": "The slab was cut from the bulk crystal, with 5 atomic layers and an H-capped back. The lowest layer and its H are held. For this record DFT relaxed all but the 24 held atoms of the slab's 88 (Si₆₀H₁₂F₁₆), in a periodic cell of 11.53 by 10.87 Å at 90° (1.25 nm²) that is 25 Å high.", "dft": "Plane-wave PAW DFT, with a cutoff of 570 eV (around which the plane waves fade out), a 2×2 mesh of k-points shifted from Γ by 0.5 and 0.5 of a step, Gaussian smearing of 0.01 eV and a dipole correction. Each gas is one molecule in a box, at the same cutoff. Structures were converged on r²SCAN+rVV10's own forces, to 0.03 eV/Å unless a doubt says otherwise, by our optimiser, in which a learned potential only chooses the next point. Each energy is then a single point with a search for lower electronic states, magnetic ones included. The values in HSE06-D3(BJ), rev-vdW-DF2 and RPBE are such single points on r²SCAN+rVV10's structures, and not those methods' own minima or saddles. RPBE has no dispersion term, so can put a state that dispersion binds, as it does a large adsorbed molecule, far too high.", "search": "Paths were searched with the potential PET-MAD (PET-MAD-S 1.6, learned from r²SCAN without spin), with D3(BJ) added. From 1 choice of reacting atoms it relaxed 96 poses with the bonds half made, tried to climb from 2 of them to saddles, and drove the bonds from 10 other starts, and found 10 paths, repeats included. One of the lowest paths was then tried in DFT. A lower path, or another reaction altogether, may exist. Any barrier between the gas and the path's start wasn't searched for in DFT. Beside those counts, a second search from 22 new starts, with another learned potential, offered DFT no further path. Paths that begin after some other reaction were refused. The lowest product was also sought by a second search, from new starts.", "zero_point_terms": "They are harmonic, from the vibrations of 9 atoms at and around the reacting bonds, with all the others held.", "warnings": "The optimiser's points go through the program's interface for dynamics, which can warn of a trajectory's energy whenever the search jumps to an unrelated structure. A real change of electronic state at a given structure shows against its single point, and is then listed as a doubt."}, "known_errors": ["For five abstractions of H from silanes and germane by H or Br atoms in the gas, whose measured activation energies are 0.03 to 0.22 eV, r²SCAN+rVV10 and HSE06-D3(BJ) gave no barrier, and CCSD(T) on r²SCAN+rVV10's paths was 67% too low, so all missed our mark. The highest step of one atom's removal didn't predict the measured activation energies of eight whole etches of Si and SiO₂, and missed our mark. Three of those, all by halogens or their atoms, had a stage for which no path to a stable product was found, and the other five were off by 0.8 eV on average (about 80%).", "In a random 44 steps with a whole barrier, a harder search from another seed moved that by a mean 0.04 eV (3%), and lowered no highest saddle by over 0.05 eV, but in two it found only a barrier 0.3 or 0.5 eV (5 or 48%) higher. Of eight with a partial or stray path, it lowered one by 1.05 eV (75% of those barriers' mean). Of 11 with no barrier, it gave a saddle in one. ", "Energies are electronic ones, extrapolated to no smearing, with no zero-point, thermal or entropy terms and no spin–orbit coupling. They hold for this slab and coverage, and the slab's size wasn't varied for this case.", "A surface that earlier steps prepared may not be in its lowest form. ", "The earlier steps leave the group in a pit, where its neighbours' new atoms can press on it, and its leaving relieves that strain. "], "doubts": ["Semilocal DFT spreads an unpaired electron too widely, which usually lowers a radical's barriers, and can remove them."], "reacting_bonds": {"mechanism_searched": "The radical binds to the reacting Si atom, and the bond parts. An attack on the bond's other atom is another step.", "site_and_mechanism": "directly", "bonds_to_form": ["Si49–F89"], "bonds_to_break": ["Si49–Si46"]}, "outcome": "No barrier was found along this path. DFT followed it downhill to the reacted state. It starts 0.20 eV below the reactants apart, with the gas's nearest atom 3.1 Å from one of the surface's. The step's largest rise is from the path's end to the products apart.", "values": [{"quantity": "barrier from the path's start to its end", "definition": "No saddle was found, in r²SCAN+rVV10. The other methods didn't test that.", "eV": {"r²SCAN+rVV10": 0.0}}, {"quantity": "largest rise", "definition": "Each method's own largest rise from one state to a later one, between the reactants and the products, among the states that it calculated. In r²SCAN+rVV10 it's from the path's end to the products apart.", "eV": {"r²SCAN+rVV10": 0.37, "HSE06-D3(BJ)": 0.26, "rev-vdW-DF2": 0.2, "RPBE": 0.0}, "agreement": "The slab's 3 methods with dispersion span 0.17 eV, or 46% of r²SCAN+rVV10's value.", "zero_point_term_to_add_eV": {"r²SCAN+rVV10": -0.02}}, {"quantity": "reaction energy", "definition": "The energy of the products apart less that of the reactants apart. It's negative where the step releases energy. The surface after was relaxed from this path's end, and may not be in its lowest form.", "eV": {"r²SCAN+rVV10": -5.24, "HSE06-D3(BJ)": -5.27, "rev-vdW-DF2": -5.57, "RPBE": -6.58}, "agreement": "The slab's 3 methods with dispersion agree on the sign, and span 0.33 eV, or 6% of r²SCAN+rVV10's value. RPBE, without dispersion, has the same sign as r²SCAN+rVV10.", "zero_point_term_to_add_eV": {"r²SCAN+rVV10": 0.04}}, {"quantity": "reaction energy before anything leaves", "definition": "The energy of the path's end less that of the reactants apart.", "eV": {"r²SCAN+rVV10": -5.61, "HSE06-D3(BJ)": -5.53, "rev-vdW-DF2": -5.76, "RPBE": -6.07}, "agreement": "The slab's 3 methods with dispersion agree on the sign, and span 0.23 eV, or 4% of r²SCAN+rVV10's value. RPBE, without dispersion, has the same sign as r²SCAN+rVV10.", "zero_point_term_to_add_eV": {"r²SCAN+rVV10": 0.06}}, {"quantity": "desorption energy of what leaves", "definition": "The energy of the products apart less that of the path's end. It includes the surface's relaxation afterwards, and no barrier to it was searched for.", "eV": {"r²SCAN+rVV10": 0.37, "HSE06-D3(BJ)": 0.26, "rev-vdW-DF2": 0.2, "RPBE": -0.51}, "agreement": "The slab's 3 methods with dispersion agree on the sign, and span 0.17 eV, or 46% of r²SCAN+rVV10's value. RPBE, without dispersion, has the opposite sign to r²SCAN+rVV10.", "zero_point_term_to_add_eV": {"r²SCAN+rVV10": -0.02}}], "notes": ["A separate search over sites and conformers found no product of this equation alone that lies more than 0.05 eV below this path's."], "states": {"about": "All of these are r²SCAN+rVV10's, unless a key names another method. An atom's number is its place in the cell, and a bonded neighbour is any atom within about 1.3 times the sum of the covalent radii, which at a saddle can be a mere contact. Energies count from the surface before the step, with any arriving gas far away. Bader's charges are left out where their basins were doubtful, and on a slab with covalent bonds between like atoms, where their signs can mislead. Löwdin's are on another scale, and are too positive by the electrons that their orbitals miss, as their mean shows. Atoms' moments are Hirshfeld's. A slab's gap and edges are those of the whole thin slab at its k-points, surface states and underside included, so they aren't the material's own. Those points omit Γ, so they can overstate even the slab's gap, and serve only to compare states. Where a molecule has no bound empty level, its LUMO is a state of its box. The dipole is the whole cell's, and is positive where its positive end is on top.", "in_order": [{"state": "the surface before the step", "is": "a minimum", "lengths_Å": {"Si49–Si46": 2.35}, "bonded_neighbours_Å": {"Si46": "Si39 2.34, Si49 2.35, Si37 2.36, Si28 2.41", "Si49": "F87 1.58, F85 1.58, F73 1.59, Si46 2.35"}, "loewdin_charges_e": {"Si46": -0.04, "Si49": 1.65, "mean of all atoms": 0.05}, "gap_eV": {"r²SCAN+rVV10": 2.01, "HSE06-D3(BJ)": 2.45}, "band_edges_from_the_vacuum_eV": {"r²SCAN+rVV10": {"highest_filled": -7.02, "lowest_empty": -5.01}, "HSE06-D3(BJ)": {"highest_filled": -7.41, "lowest_empty": -4.96}}, "dipole_e_Å": -1.23}, {"state": "the arriving gas", "is": "an atom of F", "bonded_neighbours_Å": {"F89": "none"}, "loewdin_charges_e": {"F89": 0.0, "mean of all atoms": 0.0}, "moments_muB": {"molecule": 1.0, "F89": 1.0}}, {"state": "the path's start", "is": "no minimum, but the point from which DFT's free relaxation began, as the potential's search placed it", "energy_eV": -0.2, "lengths_Å": {"Si49–F89": 3.4, "Si49–Si46": 2.37}}, {"state": "the path's end", "is": "a minimum", "energy_eV": -5.61, "lengths_Å": {"Si49–F89": 1.56, "Si49–Si46": 4.67}, "bonded_neighbours_Å": {"Si46": "Si37 2.31, Si28 2.32, Si39 2.32", "Si49": "F73 1.56, F89 1.56, F85 1.56, F87 1.57", "F89": "Si49 1.56"}, "loewdin_charges_e": {"Si46": 0.09, "Si49": 2.14, "F89": -0.46, "mean of all atoms": 0.05}, "moments_muB": {"cell": 1.0, "Si46": 0.52}, "gap_eV": {"r²SCAN+rVV10": 1.11, "HSE06-D3(BJ)": 1.44}, "dipole_e_Å": -1.12}, {"state": "the surface after the step", "is": "a minimum", "bonded_neighbours_Å": {"Si46": "Si37 2.31, Si28 2.32, Si39 2.32"}, "loewdin_charges_e": {"Si46": 0.07, "mean of all atoms": 0.05}, "moments_muB": {"cell": 1.0, "Si46": 0.53}, "gap_eV": {"r²SCAN+rVV10": 1.14, "HSE06-D3(BJ)": 1.47}, "band_edges_from_the_vacuum_eV": {"r²SCAN+rVV10": {"highest_filled": -6.36, "lowest_empty": -5.22}, "HSE06-D3(BJ)": {"highest_filled": -6.64, "lowest_empty": -5.17}}, "dipole_e_Å": -1.15}, {"state": "the leaving gas", "is": "a molecule of SiF₄", "lengths_Å": {"Si49–F89": 1.56}, "bonded_neighbours_Å": {"Si49": "F87 1.56, F89 1.56, F85 1.56, F73 1.56", "F89": "Si49 1.56"}, "loewdin_charges_e": {"Si49": 2.19, "F89": -0.47, "mean of all atoms": 0.06}, "homo_lumo_gap_eV": {"r²SCAN+rVV10": 10.51, "HSE06-D3(BJ)": 11.53}}]}, "structures": {"about": "Positions in Å of the reacting groups and the atoms that hold them, with the vacuum along +z. The minima and saddles are r²SCAN+rVV10's. The slab is periodic in its plane, so two bonded atoms may be printed a cell apart.", "the path's start": "Si28 5.77 4.05 11.21; Si37 3.80 1.26 13.01; Si39 7.71 1.23 12.97; Si46 5.77 2.54 13.10; Si49 5.73 2.85 15.45; F73 5.80 1.38 16.02; F85 6.88 3.60 16.25; F87 4.33 3.36 15.93; F89 5.41 2.73 18.84", "the path's end": "Si28 5.76 4.07 11.04; Si37 3.80 1.30 12.99; Si39 7.68 1.34 12.98; Si46 5.72 2.57 12.81; Si49 5.64 2.72 17.48; F73 5.86 1.36 18.20; F85 6.85 3.67 17.74; F87 5.54 2.49 15.93; F89 4.32 3.37 17.99"}, "run_times": ["r²SCAN+rVV10 relaxation, with the learned potential PET-MAD choosing the steps, 12 runs (84 to 89 atoms): 43 to 2,470 s each on 16 vCPUs (AMD EPYC, Intel Xeon).", "r²SCAN+rVV10 single point, with a search for lower electronic states, 14 runs (84 to 89 atoms): 56 to 509 s each on 16 vCPUs (AMD EPYC, Intel Xeon).", "search for the lowest product with the learned potential PET-MAD and D3(BJ), 3 runs (86 to 89 atoms): 107 to 253 s each on 16 vCPUs (AMD EPYC, Intel Xeon).", "r²SCAN+rVV10 relaxation of a molecule in the DFT code, with the learned potential PET-MAD choosing the steps, 4 runs (1 to 5 atoms): 16 to 51 s each on 8 vCPUs (AMD EPYC, Intel Xeon).", "r²SCAN+rVV10 single point of a molecule in the DFT code, with a search for lower electronic states, 4 runs (1 to 5 atoms): 18 to 60 s each on 8 vCPUs (AMD EPYC, Intel Xeon).", "relaxations with the learned potential PET-MAD and D3(BJ) (88 atoms): 190 s on 8 vCPUs (Intel Xeon).", "search for the step's paths with the learned potential PET-MAD and D3(BJ) (89 atoms): 402 s on 16 vCPUs (AMD EPYC).", "starts for a second search with the learned potential PET-MAD and D3(BJ) (89 atoms): 78 s on 8 vCPUs (Intel Xeon).", "searches for saddles and their ends with a learned potential, and not DFT (89 atoms): 15 s on one shared H100.", "r²SCAN+rVV10 search for saddles and their ends in the DFT code, with the learned potential PET-MAD choosing the steps (89 atoms): 1,862 s on 16 vCPUs (Intel Xeon).", "first guesses at the step's saddles with the learned potential PET-MAD and D3(BJ) (89 atoms): 175 s on 16 vCPUs (AMD EPYC).", "relaxations with a learned potential, and not DFT (84 atoms): 7 s on one shared H100.", "checks of the proposed structures with the learned potential PET-MAD and D3(BJ) (89 atoms): 33 s on 8 vCPUs (AMD EPYC).", "rev-vdW-DF2 single point of a molecule in the DFT code, with a search for lower electronic states, 2 runs (1 to 5 atoms): 17 s each on 8 vCPUs (AMD EPYC).", "RPBE single point of a molecule in the DFT code, with a search for lower electronic states, 2 runs (1 to 5 atoms): 8 to 10 s each on 8 vCPUs (AMD EPYC).", "HSE06-D3(BJ) single point of a molecule in the DFT code, with a search for lower electronic states, 2 runs (1 to 5 atoms): 10 to 16 s each on 8 vCPUs (AMD EPYC).", "rev-vdW-DF2 single point, with a search for lower electronic states (88 atoms): 53 s on 16 vCPUs (AMD EPYC).", "RPBE single point, with a search for lower electronic states (88 atoms): 55 s on 16 vCPUs (Intel Xeon).", "HSE06-D3(BJ) single point, with a search for lower electronic states (88 atoms): 16 s on one H100.", "rev-vdW-DF2 single points on 2 structures in the DFT code, with a search for lower electronic states (89 atoms): 173 s on 16 vCPUs (AMD EPYC).", "RPBE single points on 2 structures in the DFT code, with a search for lower electronic states (89 atoms): 152 s on 16 vCPUs (AMD EPYC).", "HSE06-D3(BJ) single points on 2 structures in the DFT code, with a search for lower electronic states (89 atoms): 33 s on one H100.", "r²SCAN+rVV10 force constants by finite differences in the DFT code, 3 runs (84 to 89 atoms): 658 to 3,922 s each on 16 vCPUs (AMD EPYC, Intel Xeon).", "r²SCAN+rVV10 force constants by finite differences in the DFT code, 2 runs (1 to 5 atoms): 24 to 86 s each on 8 vCPUs (AMD EPYC)."]}